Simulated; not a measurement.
{"formula": "RbAgZrSe2S", "space_group": "P2_1/m", "property": "band gap", "method": {"name": "HSE06, without phonons or spin–orbit coupling, but for the values that name the coupling", "program": "dft", "known_error": "In our tests on nine compounds of Cu with an early transition metal, HSE06 was usually too wide, by 0.3 eV on average, and in two such oxides of Ag it was within 0.25."}, "notes": ["Coordinates of k are in the reciprocal axes of the conventional cell."], "structure": {"cell": {"a": 8.442, "b": 3.93, "c": 9.914, "beta": 111.04}, "sites": [["Rb", "2e", 0.2439, 0.25, 0.2256], ["Ag", "2e", 0.4283, 0.25, 0.8937], ["Zr", "2e", 0.8174, 0.25, 0.3487], ["Se", "2e", 0.3931, 0.25, 0.6228], ["Se", "2e", 0.7696, 0.25, 0.069], ["S", "2e", 0.9693, 0.25, 0.6291]], "relaxed_in": "r²SCAN+rVV10", "starting_structure": "a calculated one from the Open Quantum Materials Database"}, "values": {"band_gap_eV": 1.15, "gap_type": "indirect", "valence_top_at": "Γ", "conduction_bottom_at": "zone-boundary point k = (0, 0, 0.5)", "least_direct_gap_eV": 1.27, "least_direct_gap_at": "Γ", "band_gap_with_spin_orbit_eV": 1.14}, "ground_state": {"method": "r²SCAN+rVV10", "program": "dft", "energy_above_hull_meV_per_atom": 0, "band_gap_eV": 0.68, "magnetic_order": "none"}, "notes_on_the_results": {"notes": ["The gap with spin–orbit coupling is HSE06's, less the 0.01 eV that the coupling takes from the gap in r²SCAN on this structure."]}, "run_times": {"this_property": ["HSE06 single point with band energies (12 atoms, 48 k-points, bands at 3 k-points): 24 s on 16 vCPUs (AMD EPYC).", "HSE06 single point (12 atoms, 48 k-points): 22 s on 16 vCPUs (AMD EPYC).", "r²SCAN single point, 2 runs (12 atoms): 11 s (36 k-points) and 25 s (120 k-points) on 4 vCPUs (Intel Xeon).", "r²SCAN single point with band energies (12 atoms, 72 k-points, bands at 142 k-points): 11 s on 16 vCPUs (AMD EPYC).", "r²SCAN single point with band energies (12 atoms, 72 k-points, bands at 30 k-points): 17 s on 4 vCPUs (Intel Xeon).", "r²SCAN+SOC single point with band energies (12 atoms, 48 k-points, with a search for the band edges over many further k-points): 17 s on 16 vCPUs (AMD EPYC).", "Together these used 23 vCPU-minutes.", "Of these, the runs added for a study of the band edges with spin–orbit coupling (methods run: r²SCAN, r²SCAN+SOC) used 11 vCPU-minutes.", "A calculation may also rest on runs that weren't added for it."]}}